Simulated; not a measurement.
{"property": "capture of carriers at a defect's level", "host": "α-quartz SiO₂", "formula": "SiO2", "space_group": "P3_221", "defect": "C on a site of Si next to an interstitial Na", "symbol": "C_Si–Na_i", "level": "(+2/+1)", "method": "Every value is calculated by DFT, and not measured, in our plane-wave PAW DFT code. Each is under its method's name: the screened hybrid HSE06; DD-r²SCAN, which is r²SCAN with a share of 1/ε∞ = 0.417 of unscreened exact exchange; the middle-range hybrid HISS; or plain r²SCAN, whose gap is too narrow. The cell has 144 sites, on r²SCAN's lattice, with one mean-value k-point and smooth cutoffs centred on 510 eV (HSE06 and HISS) and 540 eV (DD-r²SCAN and r²SCAN). Each charge's start came from a search of many sites, shapes and spins in r²SCAN and HSE06, on an earlier build. HSE06 relaxed those starts. To find two states that a downhill path joins, one charge's structure is then given the other charge and relaxed. Each method relaxed both states at those spins, and followed each along the line through the minima, with closed shells kept unpolarised. Lower electronic states were searched for at both minima's structures, and not at the other points. The points take a looser SCF tolerance than the default, which moved a test's energy by under 0.2 meV. Where the carrier leaves its orbital on the defect, the difference of the two curves is extended as a straight line. Levels have Kumagai and Oba's correction (Phys. Rev. B 89, 195205), and count from that method's own band edges. The ions beyond the cell are added, as a second vibration that a point charge displaces, to the relaxation energies, Huang–Rhys factors, light, barriers and cross-sections. Cross-sections follow Alkauskas, Yan and Van de Walle (Phys. Rev. B 90, 075202), on each method's anharmonic curves. All take HSE06's electron–phonon coupling with the bands within 26 meV of the edge, uncorrected for the cell's charge, and a point charge's Sommerfeld factor at HSE06's harmonic mean mass. That analysis is by our own code. There is no spin–orbit coupling, dispersion term, vibrational entropy or narrowing of the gap by vibrations.", "lab_check": {"result": "This kind missed most of the marks that were set before it was compared with measurements. Only its levels passed. The figures are HSE06's, mostly for Si, Ge and GaN, and no gate oxide or silicon nitride was checked.", "levels": "Passed in HSE06 and DD-r²SCAN, and missed in the other two. 55 of 57 were found, and missed by 0.13 eV on average (10% of the gap), and by up to 0.67. DD-r²SCAN's missed by 0.13, HISS's by 0.18 and r²SCAN's by 0.28. Differences within a host missed by 0.14 eV, which is 90% of their mean size, though those over 0.2 eV had the right sign in 93% of pairs. The only three in oxides (Ga₂O₃ and ZnO) were all about 0.4 eV too shallow (34 to 71% of their depth). HSE06's gaps of GaN and AlN are 8% too narrow, and the other hybrids' 5 to 16% too wide. Oxides' gaps may be further off.", "relaxation_energies": "Missed. 20 were too large by 0.17 eV on average (53% of the measured mean), as an offset and not a factor, and the other hybrids' were larger still. In GaN about 0.07 eV of that comes from how the measured ones are defined. Changes within a host were good to 28%, and those over 0.1 eV had the right sign in 96% of pairs. Ten phonon energies were 37% too low, largely as they leave out the ions beyond the cell.", "light": "Missed. All 16 energies were too low, by 0.45 eV on average (17%; DD-r²SCAN's missed by 12% and HISS's by 11%) and by up to 1.3 in ZnO, though changes over 0.2 eV within a host all had the right sign. Ten widths in GaN were within 11% on average, but their order was unreliable.", "cross_sections": "Missed badly. 30 of 44 got a value. The 16 that release under three times their relaxation energy were off by a median factor of 10, and by up to 10⁵. The other 14 were off by a median factor of about 6,000, and by up to 10¹⁰ or more, nearly all too low, as were all 7 at attractive centres.", "barriers": "Missed. The cross-sections' own had a value for only 11, which missed by 0.02 eV on average, or as much as their size. Of the 16 classical barriers on the curves, 8 were under 0.1 eV, and the rest were 0.12 to 2.3 eV. So a high barrier or a small cross-section here doesn't show that the real capture is slow."}, "known_error": "A random sample, of 69 levels of 25 defects, was repeated in HSE06 in a cell about twice as large, at one k-point. In gaps over 2 eV the levels moved by 0.3% of the gap on average, the relaxation energies by 1.5% of their mean and the barriers by 5% of theirs. In narrower gaps those were 1.3%, 7% and 27%, the last mostly in a few cases. Cross-sections typically moved under twofold, but at worst by over 10⁵ (in Ge). By the later, fuller set of those repeats, about one in nine distances between the minima, and one in seven Huang–Rhys factors, moved by 10% or more. Searching 26 crossings in all coordinates changed their barriers by about 20% of their mean, and lowered 5 by over 0.1 eV. In a small cell, VASP's HSE06 repeated 172 sums of the two relaxation energies to 0.3% of their mean in the wider gaps, and to 0.5% in the narrower. In one more it ended in another electronic state, and was 55% higher. A barrier that rests on an extended curve is rough. Searching 61 defects again, with three times the random moves, found a lower state at 7 of their 183 stable charges (4%).", "definitions": "Q is the mass-weighted distance along the straight line from the higher charge's minimum (x = 0) to the lower's (x = 1). A charge's relaxation energy is its energy at the other's structure above its own minimum. Its phonon energy is from the cell's curvature along Q about that minimum, and its Huang–Rhys factor counts the phonons in its relaxation. A barrier on the curves is the least classical energy at which the two states meet, with the carrier at its band's edge. Tunnelling or a crossing off the line can make a real activation energy far lower, and a repulsive centre's field adds to it. Marcus's is (released − λ)²/4λ, for the mean relaxation energy λ, where the two are within twofold. A capture is inverted if it releases more than the final charge's relaxation energy. Light's energies are vertical ones, between the level and that band's edge. They're given where they lie in the gap and both charges keep the carrier on the defect, and don't show that it glows. A width is at half height, for a Gaussian. It takes one vibration along the line for all those in the cell, and so is narrower than they would give wherever soft and stiff ones both take part. A cross-section is for direct capture by many phonons alone, into one final structure, and is the coefficient over √(3kT/m), with the density-of-states mass. It leaves out capture through excited or hydrogen-like states, other vibrations, Auger capture and light, so a real one can be far larger. The carrier is taken to be in its band, though many oxides trap holes by themselves. A host's atom between the sites, with an empty site beside it, has sometimes just swung aside by about 1 Å, with its bonds whole. A small v is a vacancy.", "notes_with_values_in_HSE06_unless_they_name_another_method": ["Some of these results are doubtful; see the notes after them."], "band_gap_eV": {"HSE06": 7.82, "DD-r²SCAN": 10.58, "HISS": 8.97, "r²SCAN": 6.61}, "level_above_valence_band_eV": {"HSE06": 1.0, "DD-r²SCAN": 2.87, "HISS": 1.7, "r²SCAN": 0.13}, "distance_between_the_minima_u½Å": {"HSE06": 2.76, "DD-r²SCAN": 2.78, "HISS": 2.73, "r²SCAN": 2.78}, "longest_move_of_an_atom_Å": {"HSE06": 0.28, "DD-r²SCAN": 0.27, "HISS": 0.27, "r²SCAN": 0.28}, "part_of_each_relaxation_energy_from_ions_beyond_the_cell_eV": 0.33, "states": [{"charge": 2, "net_spin_μB": 1, "structure_in_HSE06": "One C lies 0.83 Å from a 4-fold site of Si, with 3 O at 1.26 to 1.29 Å. One Na lies between the sites, with 6 O at 2.20 to 2.55 Å. Those two atoms are 2.96 Å apart.", "relaxation_is_a_rough_one_from_an_extended_curve_in": "r²SCAN", "relaxation_energy_eV": {"HSE06": 1.43, "DD-r²SCAN": 1.57, "HISS": 1.55, "r²SCAN": 1.24}, "phonon_energy_meV": {"HSE06": 34, "DD-r²SCAN": 35, "HISS": 35, "r²SCAN": 32}, "Huang_Rhys_factor": {"HSE06": 35.0, "DD-r²SCAN": 38.0, "HISS": 37.0, "r²SCAN": 31.0}}, {"charge": 1, "net_spin_μB": 0, "structure_in_HSE06": "One C lies 0.71 Å from a 4-fold site of Si, with 3 O at 1.26 to 1.30 Å. One Na lies between the sites, with 6 O at 2.15 to 2.70 Å. Those two atoms are 2.85 Å apart.", "relaxation_energy_eV": {"HSE06": 1.5, "DD-r²SCAN": 1.59, "HISS": 1.58, "r²SCAN": 1.39}, "phonon_energy_meV": {"HSE06": 37, "DD-r²SCAN": 39, "HISS": 39, "r²SCAN": 35}, "Huang_Rhys_factor": {"HSE06": 34.0, "DD-r²SCAN": 35.0, "HISS": 34.0, "r²SCAN": 33.0}}], "electron_capture": {"reaction": "C_Si–Na_i(+2) + e⁻ → C_Si–Na_i(+1)", "centre": "attractive", "energy_released_eV": {"HSE06": 6.82, "DD-r²SCAN": 7.71, "HISS": 7.27, "r²SCAN": 6.48}, "barrier_rests_on_an_extended_curve_in": "r²SCAN", "barrier_on_the_curves_eV": {"HSE06": "over 2.5", "DD-r²SCAN": "over 2.5", "HISS": "over 2.5", "r²SCAN": "over 2.5"}, "Marcus's_barrier_eV": {"HSE06": "over 2.5", "DD-r²SCAN": "over 2.5", "HISS": "over 2.5", "r²SCAN": "over 2.5"}, "emitted_light_eV": {"HSE06": 5.32, "DD-r²SCAN": 6.12, "HISS": 5.7, "r²SCAN": 5.09}, "its_width_at_0_K_eV": {"HSE06": 0.67, "DD-r²SCAN": 0.69, "HISS": 0.69, "r²SCAN": 0.65}, "absorbed_light_that_frees_the_carrier_eV": {"DD-r²SCAN": 9.28, "HISS": 8.82}, "doubts_on_the_cross_section": "In HSE06 the capture releases over three times its relaxation energy, where one vibration gives far too little, and other routes usually take over. An attractive centre often captures much faster through its hydrogen-like states.", "direct_multiphonon_cross_section_at_300_K_cm²": {"HSE06": "under 1e-24", "DD-r²SCAN": "under 1e-24", "HISS": "under 1e-24", "r²SCAN": "under 1e-24"}, "in_HSE06": {"coupling_eV_per_u½Å": 0.0094, "coupling_taken_at": "C_Si–Na_i(+1)", "Sommerfeld_factor_at_300_K": 51.0}}, "hole_capture": {"reaction": "C_Si–Na_i(+1) + h⁺ → C_Si–Na_i(+2)", "centre": "repulsive", "energy_released_eV": {"HSE06": 1.0, "DD-r²SCAN": 2.87, "HISS": 1.7, "r²SCAN": 0.13}, "barrier_rests_on_an_extended_curve_in": "r²SCAN", "barrier_on_the_curves_eV": {"HSE06": 0.04, "HISS": 0.0}, "Marcus's_barrier_eV": {"HSE06": 0.04, "DD-r²SCAN": 0.27, "HISS": 0.0, "r²SCAN": 0.27}, "emitted_light_eV": {"DD-r²SCAN": 1.3, "HISS": 0.15}, "its_width_at_0_K_eV": {"DD-r²SCAN": 0.7}, "absorbed_light_that_frees_the_carrier_eV": {"HSE06": 2.5, "DD-r²SCAN": 4.46, "HISS": 3.28, "r²SCAN": 1.52}, "doubts_on_the_cross_section": "A point charge overstates the repulsion of so heavy or weakly screened a carrier.", "direct_multiphonon_cross_section_at_300_K_cm²": {"HSE06": "under 1e-24", "DD-r²SCAN": "under 1e-24", "HISS": "under 1e-24", "r²SCAN": "under 1e-24"}, "in_HSE06": {"coupling_eV_per_u½Å": 0.009, "coupling_taken_at": "C_Si–Na_i(+2)", "Sommerfeld_factor_at_300_K": 4.2e-10}}, "agreement_between_methods": {"the_level_lies": {"in the gap's lower half": "HSE06, DD-r²SCAN, HISS and r²SCAN"}, "the_lower_barrier_on_the_curves_is": {"the hole's": "HSE06, DD-r²SCAN, HISS and r²SCAN"}, "the_electron's_capture_is": {"inverted": "HSE06, DD-r²SCAN, HISS and r²SCAN"}, "the_hole's_capture_is": {"not inverted": "HSE06 and r²SCAN", "inverted": "DD-r²SCAN and HISS"}, "range_of_λ_among_the_hybrids_as_percent_of_its_mean": 7}, "atoms_in_HSE06": {"orbital_that_takes_the_carrier": "By Löwdin's projections at x = 0.5 and one k-point, which can make like atoms differ, it has 84% on O4 (mostly p), and 1% on the half of the atoms that is furthest from the defect.", "bonds_and_near_distances_that_change_most_Å_from_+2_to_+1": ["O4–Na1 2.328 → 2.149", "O5–Na1 2.501 → 2.673", "O6–Na1 2.547 → 2.704", "Si1–O4 1.679 → 1.564", "Si1–O8 1.590 → 1.640", "Si1–O7 1.607 → 1.652"], "columns": "atom | place at x = 0, in Å from the defect's middle | move to x = 1, in Å | moments at x = 0 and 1, in μB | Bader charges likewise", "nearest_atoms": ["C1 | 1.04 -1.04 -0.20 | -0.11 0.03 -0.06 | 0.00 0.00 | 2.50 2.51", "Na1 | -1.04 1.04 0.20 | -0.03 -0.03 -0.20 | 0.01 0.00 | 0.89 0.89", "O1 | 1.85 -1.13 -1.16 | -0.02 0.01 0.01 | 0.00 0.00 | -1.41 -1.43", "O2 | 0.26 -2.02 0.02 | 0.00 -0.03 0.02 | 0.01 0.00 | -1.39 -1.41", "O3 | 0.93 0.01 0.55 | -0.07 0.01 -0.01 | 0.00 0.00 | -1.43 -1.44", "O4 | -0.79 -0.01 -1.87 | 0.17 -0.13 0.10 | 0.86 0.00 | -0.88 -1.59", "O5 | 0.50 2.27 1.73 | -0.01 0.03 0.01 | 0.00 0.00 | -1.67 -1.67", "O6 | -2.60 0.92 2.21 | -0.01 -0.01 0.01 | 0.00 0.00 | -1.68 -1.68", "O7 | -3.10 -0.94 -1.22 | 0.04 0.02 0.00 | 0.01 0.00 | -1.67 -1.68", "Si1 | -2.27 -0.49 -2.52 | 0.26 0.03 0.11 | 0.04 0.00 | 3.33 3.32", "O8 | -2.84 0.84 -3.18 | 0.10 -0.01 0.07 | 0.03 0.00 | -1.66 -1.68"]}, "curves_in_HSE06": {"columns": "x | Q in u½Å | the cell's energy in eV above its own minimum, of C_Si–Na_i(+2) | of C_Si–Na_i(+1). Brackets mark a point that the curve leaves out, as one charge's electrons are changing their state there or before it, and a dash one that wasn't obtained.", "points": ["-1.63 | -4.52 | 2.593 | 6.933", "-1.18 | -3.27 | 1.391 | 4.991", "-0.76 | -2.11 | 0.590 | 3.382", "-0.36 | -0.99 | 0.134 | 2.089", "0.00 | 0.00 | 0.000 | 1.170", "0.25 | 0.69 | 0.068 | 0.673", "0.50 | 1.38 | 0.275 | 0.306", "0.75 | 2.07 | 0.622 | 0.078", "1.00 | 2.76 | 1.096 | 0.000", "1.34 | 3.69 | (1.821) | 0.148", "1.67 | 4.63 | (2.493) | 0.609", "2.01 | 5.57 | – | 1.407", "2.37 | 6.54 | – | 2.605"]}, "host_crystal": {"primitive_cell_Å": ["4.9192 0.0000 0.0000", "-2.4596 4.2602 0.0000", "0.0000 0.0000 5.4160"], "supercell_matrix": [[-2, 1, 0], [-2, -3, 0], [2, 1, 2]], "nearest_image_Å": 13, "means_over_directions_in_r²SCAN": {"optical_permittivity": 2.4, "static_permittivity": 4.5, "mean_longitudinal_optical_phonon_meV": 124}, "masses_of_one_band_and_valley_in_HSE06": {"electron": {"density_of_states": 0.49, "harmonic_mean": 0.49}, "hole": {"density_of_states": 4.2, "harmonic_mean": 3.0}}}, "notes_on_the_results": {"notes_with_values_in_HSE06_unless_they_name_another_method": ["This C_Si–Na_i(+1) lies 0.88 eV above the lowest that was found at that charge, and so is metastable. The level between the two charges' lowest states is at 0.12 eV from the valence band's edge.", "In the search for starts this pair at +2 lay above its separated parts at every Fermi level, so there it isn't bound, and would last only while they can't move.", "A level that involves a strongly relaxed state can depend on the cell. "]}, "run_times": ["HSE06 relaxation and search for lower electronic states in our DFT code, 4 runs (145 atoms): 23 to 49 s each on one H100.", "HSE06 in our DFT code: both charges' relaxations, the points of both curves, and the searches for lower electronic states (145 atoms): 143 s on one H100.", "HSE06 relaxation of the perfect supercell, and band edges in the primitive cell, in our DFT code (144 atoms): 15 s on one H200.", "HSE06 electron–phonon couplings with the band edges in our DFT code (145 atoms): 128 s on one H100.", "DD-r²SCAN in our DFT code: both charges' relaxations, the points of both curves, and the searches for lower electronic states (145 atoms): 257 s on one H100.", "DD-r²SCAN relaxation of the perfect supercell, and band edges in the primitive cell, in our DFT code (144 atoms): 14 s on one H200.", "HISS in our DFT code: both charges' relaxations, the points of both curves, and the searches for lower electronic states (145 atoms): 283 s on one H100.", "HISS relaxation of the perfect supercell, and band edges in the primitive cell, in our DFT code (144 atoms): 24 s on one H200.", "r²SCAN in our DFT code: both charges' relaxations, the points of both curves, and the searches for lower electronic states (145 atoms): 712 s on 32 vCPUs (AMD EPYC 9755).", "r²SCAN relaxation of the perfect supercell, and band edges in the primitive cell, in our DFT code (144 atoms): 10 s on 32 vCPUs (AMD EPYC)."]}